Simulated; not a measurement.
{"formula": "FeGe", "space_group": "C2/m", "property": "magnetic ground state among collinear orders", "method": {"name": "r²SCAN", "program": "dft", "known_error": "On metals of V to Ni other than oxides and halides in our tests, it told rightly whether a magnet has a net moment or is an antiferromagnet in 82 of 96, made strong magnets' net moments 14% too large on average, and gave moments to 13 of 22 that have no magnetic order. Its competing phases and elements may have used any of our builds. Put on one zero, their energies agreed within 0.13 meV per atom in nine of ten, but about one magnetic run in fifty ended in another state."}, "notes": ["The moments are spins alone, and a site's is that within a sphere whose radius is about 0.4 of its atom's shortest bond.", "A label such as Fe1 counts that element's sites, in the structure's order.", "Moments that are too large can reverse the polarisation's sign, as they do in iron.", "A real form can lie above another if it is made at high pressure or temperature. DFT can also misrank two forms, as r²SCAN puts rutile above anatase, and hcp Co above bcc.", "r²SCAN puts the magnetic metals Cr, Fe and Co too low in energy beside many of their compounds, so one that has been made can seem unstable, most of all where that element is among its competing phases.", "In our tests r²SCAN made most magnetic metals' net moments too large, a few by over half. A weak moment can be several times too large, and even a large one may not be real."], "caution": "Some of these results are doubtful; see the notes after them.", "structure": {"cell": {"a": 11.754, "b": 4.028, "c": 4.947, "beta": 104.42}, "sites": [["Fe", "2a", 0, 0, 0], ["Fe", "2c", 0, 0, 0.5], ["Fe", "4i", 0.2031, 0, 0.3712], ["Ge", "4i", 0.1898, 0, 0.8573], ["Ge", "4i", 0.4339, 0, 0.7076]], "relaxed_in": "r²SCAN", "starting_structure": "a calculated one from the Materials Project"}, "values": {"magnetic_order": "ferromagnetic", "kind_of_order_is_decided_in_this_method": true, "net_moment_μB_per_formula_unit": 2.27, "magnetisation_T": 0.93, "site_moments_μB": {"Fe1": 2.29, "Fe2": 2.37, "Fe3": 2.55, "Ge1": -0.07, "Ge2": -0.08}, "spin_polarisation_at_fermi_level_percent": -23, "list_of_orders": [{"order": "parallel spins", "energy_meV_per_magnetic_atom": 0}, {"order": "spins opposed in none of the Fe1–Fe2 pairs at 2.47 Å, half of the Fe3–Fe3 pairs at 2.49 Å and none of the Fe2–Fe3 pairs at 2.62 Å", "energy_meV_per_magnetic_atom": 48}, {"order": "spins opposed in none of the Fe1–Fe2 pairs at 2.47 Å, none of the Fe3–Fe3 pairs at 2.49 Å and half of the Fe2–Fe3 pairs at 2.62 Å", "energy_meV_per_magnetic_atom": 59}, {"order": "spins opposed in all of the Fe1–Fe2 pairs at 2.47 Å, half of the Fe3–Fe3 pairs at 2.49 Å and all of the Fe2–Fe3 pairs at 2.62 Å", "energy_meV_per_magnetic_atom": 155}]}, "measured": ["The measured magnetic order is antiferromagnetic (quoted by Kúkoľová et al., CrystEngComm, 2021).", "A real order can be non-collinear, or repeat over a longer distance than any of the few arrangements that are calculated.", "Measured on FeGe (P213): net moment 0.5 μB/atom (on a bulk sample).", "Measured on FeGe (cubic B20, P213): saturation moment per atom 0.5 μB.", "Measured on FeGe (B20, P213): saturation moment per atom 0.5 μB (bulk, field-saturated helimagnet)."], "ground_state": {"method": "r²SCAN", "program": "dft", "energy_above_hull_meV_per_atom": 79}, "notes_on_the_results": {"notes": ["By their coarse meshes of k-points, the list's energies can be several meV off.", "The polarisation is averaged over about 0.1 eV, and is negative since it favours the minority spin.", "Another structure of this formula, one from the Materials Project in space group P6/mmm, lies 20 meV per atom below the crystal.", "This is the lowest state found from 20 collinear starts. The list's distances and energies, per Fe, are from rougher runs with fewer k-points, on the structure relaxed from parallel spins. With the two compared states relaxed and with the full k-points, the best other state (spins opposed in none of the Fe1–Fe2 pairs at 2.47 Å, none of Fe3–Fe3 at 2.49 Å and all of Fe2–Fe3 at 2.62 Å) lies 29 meV per Fe higher. The list leaves out further states, from +69 up.", "The best other state, which lay at +69 meV per Fe in the rougher runs, has relaxed into a structure that differs from the ground state's by a strain of up to 3.0% and shifts of up to 0.08 Å. A start with parallel spins that is relaxed from there reaches no clearly lower form."]}}